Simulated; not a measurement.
{"formula": "SrB4S7", "space_group": "Pmn2_1", "property": "band gap under pressure", "method": {"name": "r²SCAN, from cells of slightly less and more volume with the shape and atoms relaxed, at 0 K", "program": "dft", "known_error": "In our tests of r²SCAN on nine mostly stiff crystals without moments, the gap's dE/d ln V was on average 1.0 eV from the measured one and its dE/dP 7 meV per GPa, though a soft crystal's error per GPa can be many times that."}, "notes": ["The remaining notes are on the crystal's structure and ground state.", "The gap in r²SCAN is typically 20 to 30% too narrow, by our tests."], "structure": {"cell": {"a": 13.227, "b": 5.511, "c": 5.321}, "sites": [["Sr", "2a", 0, 0.1918, 0], ["B", "4b", 0.1232, 0.6716, 0.4073], ["B", "4b", 0.248, 0.1755, 0.4263], ["S", "2a", 0, 0.8172, 0.5263], ["S", "4b", 0.1252, 0.337, 0.5013], ["S", "4b", 0.1259, 0.7137, 0.0487], ["S", "4b", 0.2392, 0.8418, 0.549]], "relaxed_in": "r²SCAN", "starting_structure": "a calculated one from the Alexandria database"}, "values": {"gap_slope_with_pressure_meV_per_GPa": -56.0, "gap_slope_with_log_volume_eV": 3.95, "least_direct_gap_slope_with_log_volume_eV": 3.17, "hydrostatic_bulk_modulus_GPa": 70.5}, "ground_state": {"method": "r²SCAN", "program": "dft", "energy_above_hull_meV_per_atom": 15, "band_gap_eV": 3.22, "magnetic_order": "none"}, "notes_on_the_results": {"notes": ["With 2% less and more volume (steps of 0.02 in ln V), and the shape and atoms relaxed, the pressure changes by +1.47 and −1.35 GPa, which is a bulk modulus of 70.5 GPa. Each 1% of volume changes a by 0.39%, b by 0.30% and c by 0.31%.", "The r²SCAN gap changes by −81 meV when squeezed and by +77 meV when stretched, so dE/d ln V is 3.95 eV and dE/dP is −56.0 meV per GPa.", "The least direct gap changes by −63 meV when squeezed and by +63 meV when stretched, so its dE/d ln V is 3.17 eV and its dE/dP is −45.0 meV per GPa."]}, "run_times": {"this_property": ["r²SCAN relaxation in a fixed cell, 6 runs (24 atoms, 100 k-points): from 18 s (3 steps) to 44 s (6 steps) on 16 vCPUs (AMD EPYC), summing to 2.9 min.", "r²SCAN single point with band energies, 3 runs (24 atoms, bands at 34 k-points): from 15 s (36 k-points) to 16 s (24 k-points) on 16 vCPUs (AMD EPYC), summing to 47 s.", "Together these used 59 vCPU-minutes."]}}